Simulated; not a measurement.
{"material": "amorphous SiO₂/largely crystalline HfO₂ with an oxide layer of 50% Dy and 50% Pr", "family": "dipole layers between amorphous silica and largely crystalline hafnia", "design": {"dopant": "Pr", "codopant": "Dy", "share": 50}, "added_cations_1e14_per_cm2": {"Dy": 3.63, "Pr": 3.63}, "method": "Learned potentials made this structure. NEP89 quenched the two films, and PET-MAD relaxed them, and then, with every mass set to 25 u, melted the middle of the stack at 5000 K, held it at 3200 K for 4.5 ps, cooled it to 1400 K in 9 ps and then to 100 K, and relaxed it. r²SCAN in our DFT code at 500 eV (PAW, Γ point, dipole correction) then relaxed it for up to 12 steps, towards 0.12 eV/Å. Atoms tagged 0 stayed where the potentials put them, and those tagged 2 moved as one body. The undoped stacks' and crystalline oxides' values were calculated beforehand in our DFT code, with the same PAW files. A threshold shift is the vacuum step of a blank, which is the same stack with a layer of HfO₂, less this stack's. The learned potential is poor for open 4f shells, so it melted Y in place of Dy, and only the DFT relaxation tells the two apart. There Dy is trivalent, with its 4f electrons held in the core, so their levels are left out of the gap. The learned potential is poor for open 4f shells, so it melted La in place of Pr, and only the DFT relaxation tells the two apart. There Pr is trivalent, with its 4f electrons held in the core, so their levels are left out of the gap.", "check_against_measurements": "This method missed its check: for six elements, differences between mean shifts were 0.32 V off, where 0.25 was allowed and predicting no change gives 0.44. That supports a large change's direction, and not its size. The other quantities are unchecked. Measured with Dy alone, in other stacks: about −0.25 V from a 1 nm cap, of which an unknown share reached the interface (Van Elshocht et al., Journal of Vacuum Science and Technology B 27, 209, 2009). No measured shift was compared for Pr.", "limits": "There is no silicon channel, gate metal or fixed charge, and the layer was put at the interface by hand. The potentials have no explicit long-range electrostatics. PET-MAD's energies favour large dipoles more than r²SCAN's do, so it probably exaggerates differences between layers. The slab's free faces can set its gap. The melt's height is fixed by an assumed volume for each oxide, which the added thickness mostly repeats.", "note": "This is one small glass. Its step scatters from glass to glass by 0.6 to 1.2 V, depending on the layer, so only the mean of many is a prediction. A state's shares are as our DFT code divides it among the atoms, and another division would give other shares.", "caution": "Some of these results are doubtful; see the notes after them.", "zero_of_the_shifts": "The blank only adds HfO₂ to HfO₂, which should shift nothing, yet its vacuum step lies 0.26 ± 0.05 V from that of the stack with no layer, for an unknown cause. So the zero of these shifts is unsure by about that much, and those from the blank were mostly more negative than the measured ones.", "threshold_shift_of_all_cells_V": {"mean": -0.549, "standard_error": 0.068, "cells": 128, "mean_from_the_stack_with_no_layer": -0.284}, "r2SCAN": {"vacuum_step_hafnia_less_silica_eV": -1.206, "slab_gap_eV": 3.369, "highest_filled_state_shares": {"Si": 0.0, "O": 0.93, "Hf": 0.02, "Dy": 0.02, "Pr": 0.03}, "lowest_empty_state_shares": {"Si": 0.0, "O": 0.41, "Hf": 0.57, "Dy": 0.0, "Pr": 0.02}, "threshold_shift_V": 0.245, "largest_force_left_eV_per_angstrom": 0.092, "dopants": {"Dy": {"effective_coordination_number": 5.53, "oxygen_bond_angstrom": 2.286, "share_of_its_oxygens_on_Si": 0.5, "share_of_its_oxygens_on_Hf": 0.5}, "Pr": {"effective_coordination_number": 5.09, "oxygen_bond_angstrom": 2.413, "share_of_its_oxygens_on_Si": 0.26, "share_of_its_oxygens_on_Hf": 0.65}}, "Si_O_Si_bridges": 42, "oxygens_on_one_Si": 12, "O_O_bonds": 0}, "structure_from_the_learned_potentials": {"cell_angstrom": [10.5, 10.5, 29.0], "elements": "Si O Si O O Si Si O Si O O O O Si O Si O O O O Si O Si O O Si Si Si O O O O Si O O Si O O O Si O O O Si O Si O O O O O O O Si Si O O O O O O O Si Si Si O Si O O Si O O Hf Hf Hf Hf Hf O O O Hf Hf O Hf Hf O O O O O O Hf O O O O O O Hf Hf O Hf O O O O O O Hf O O O Hf O Hf O Hf Hf O O O O O Hf O Hf O O O O O Hf Hf O Hf Hf O O O O O O O O Dy Pr O Pr Pr O Pr Dy O O O Dy O O O O Dy O O O", "tags": "11110010100100000000010111100001010100101010001010110011000111111111001122212222211122112112121211111212111212122212112122121212122112212111212211111111111111111111", "positions_angstrom": [[7.18, 4.778, 8.947], [5.556, 4.621, 15.624], [4.643, 5.593, 16.594], [7.73, 0.051, 12.777], [0.617, 8.298, 5.567], [5.634, 7.336, 8.248], [5.36, 4.227, 11.324], [6.863, 6.361, 8.697], [8.412, 0.997, 11.727], [8.092, 10.269, 7.643], [0.619, 5.64, 5.703], [4.741, 7.71, 9.566], [3.835, 1.949, 5.077], [0.667, 4.243, 6.533], [4.625, 6.351, 7.422], [8.202, 0.136, 6.049], [4.425, 3.103, 7.318], [7.179, 9.641, 5.237], [0.771, 4.534, 8.131], [8.822, 2.155, 8.277], [4.677, 1.736, 8.157], [6.296, 4.237, 12.592], [8.435, 2.931, 6.911], [1.348, 9.012, 10.317], [4.677, 5.729, 11.349], [3.755, 6.791, 10.506], [2.2, 4.608, 15.306], [1.352, 7.004, 6.163], [7.817, 1.752, 5.926], [5.42, 7.312, 5.075], [9.778, 3.491, 6.211], [9.625, 8.887, 9.622], [3.579, 0.453, 5.72], [3.091, 5.089, 16.57], [2.006, 3.444, 6.1], [3.634, 1.703, 11.122], [9.753, 10.49, 5.568], [1.272, 7.04, 7.796], [3.146, 7.596, 11.765], [5.799, 8.831, 5.642], [4.102, 0.384, 11.867], [2.869, 7.014, 5.614], [2.549, 5.481, 13.97], [7.788, 0.97, 8.692], [6.238, 1.427, 8.481], [0.658, 9.84, 6.065], [8.45, 4.645, 9.959], [2.009, 0.063, 5.51], [0.265, 6.434, 10.101], [0.725, 9.852, 7.674], [8.178, 2.612, 11.724], [0.024, 3.294, 10.831], [3.978, 0.544, 7.298], [3.627, 3.347, 5.922], [0.03, 7.956, 10.638], [1.044, 8.118, 14.715], [5.976, 8.555, 7.235], [4.214, 4.76, 5.324], [7.401, 4.099, 7.434], [4.204, 3.137, 11.587], [8.018, 0.536, 10.206], [3.815, 1.717, 9.516], [9.066, 3.917, 11.293], [1.262, 5.891, 8.929], [0.527, 1.77, 10.948], [5.964, 4.082, 9.798], [0.4, 9.875, 9.222], [10.17, 7.903, 12.188], [4.566, 9.791, 5.159], [4.319, 6.324, 5.819], [0.477, 0.947, 9.552], [2.723, 5.871, 9.632], [6.881, 4.482, 22.393], [9.469, 2.728, 23.491], [4.218, 9.731, 23.484], [4.62, 9.202, 15.96], [9.471, 9.728, 23.489], [8.322, 0.982, 23.917], [5.472, 6.229, 21.908], [2.75, 6.23, 22.104], [1.635, 4.482, 22.395], [5.392, 6.555, 19.852], [6.731, 7.911, 20.256], [0.655, 2.705, 19.61], [9.468, 6.227, 23.491], [5.512, 4.484, 23.868], [9.68, 5.016, 18.93], [1.485, 4.513, 20.216], [0.262, 7.983, 23.857], [2.794, 9.338, 17.263], [5.704, 9.246, 17.806], [1.635, 7.982, 22.388], [1.072, 2.381, 17.707], [8.32, 4.482, 23.919], [3.982, 8.793, 14.1], [0.261, 4.477, 23.865], [1.503, 0.973, 20.25], [3.949, 2.485, 17.533], [2.582, 9.518, 19.291], [2.526, 1.624, 16.422], [6.67, 2.535, 17.978], [6.884, 7.976, 22.389], [9.088, 6.438, 14.906], [2.748, 2.733, 22.108], [6.572, 1.012, 20.348], [2.438, 3.022, 15.066], [9.46, 7.704, 20.04], [0.223, 2.724, 21.909], [7.999, 3.796, 18.793], [8.002, 6.227, 22.098], [6.615, 9.209, 15.488], [5.469, 2.739, 21.908], [6.885, 0.981, 22.39], [2.748, 9.732, 22.096], [9.723, 9.561, 19.949], [5.511, 0.983, 23.856], [5.854, 9.765, 19.75], [7.626, 8.765, 17.209], [8.322, 7.974, 23.917], [9.251, 2.29, 19.203], [7.997, 2.733, 22.103], [3.071, 7.985, 23.915], [0.522, 7.051, 17.695], [4.218, 2.733, 23.494], [1.606, 8.016, 20.295], [1.632, 0.981, 22.39], [10.074, 0.881, 11.935], [3.071, 0.98, 23.915], [7.705, 2.281, 15.18], [0.22, 9.732, 21.904], [5.512, 7.982, 23.86], [0.786, 9.012, 16.437], [9.613, 5.828, 16.793], [3.071, 4.484, 23.925], [4.22, 6.232, 23.493], [0.424, 6.388, 19.695], [5.471, 9.727, 21.901], [5.096, 5.576, 18.15], [8.054, 9.874, 18.884], [6.663, 4.605, 20.161], [0.227, 6.226, 21.911], [0.538, 9.739, 18.518], [0.262, 0.976, 23.863], [7.994, 9.728, 22.107], [4.46, 6.73, 13.568], [9.323, 1.644, 16.475], [8.576, 4.109, 16.846], [2.42, 9.659, 12.739], [8.071, 8.552, 13.761], [4.647, 7.069, 15.935], [4.873, 2.562, 19.571], [7.519, 4.861, 14.189], [4.163, 8.107, 19.72], [9.275, 4.867, 12.585], [0.621, 4.916, 15.563], [5.711, 2.396, 16.028], [9.263, 9.46, 16.236], [1.001, 0.407, 15.736], [7.981, 6.884, 17.4], [6.626, 6.826, 13.596], [0.392, 6.264, 13.63], [4.226, 0.673, 15.639], [2.02, 1.698, 11.533], [4.099, 0.293, 19.543]]}, "structure_after_r2SCAN": {"cell_angstrom": [10.5, 10.5, 29.0], "elements": "Si O Si O O Si Si O Si O O O O Si O Si O O O O Si O Si O O Si Si Si O O O O Si O O Si O O O Si O O O Si O Si O O O O O O O Si Si O O O O O O O Si Si Si O Si O O Si O O Hf Hf Hf Hf Hf O O O Hf Hf O Hf Hf O O O O O O Hf O O O O O O Hf Hf O Hf O O O O O O Hf O O O Hf O Hf O Hf Hf O O O O O Hf O Hf O O O O O Hf Hf O Hf Hf O O O O O O O O Dy Pr O Pr Pr O Pr Dy O O O Dy O O O O Dy O O O", "tags": "11110010100100000000010111100001010100101010001010110011000111111111001122212222211122112112121211111212111212122212112122121212122112212111212211111111111111111111", "positions_angstrom": [[7.237, 4.792, 8.942], [5.675, 4.834, 15.435], [4.739, 5.728, 16.446], [7.763, 0.227, 12.769], [0.617, 8.298, 5.567], [5.634, 7.336, 8.248], [5.453, 4.223, 11.357], [6.863, 6.361, 8.697], [8.465, 1.114, 11.694], [8.092, 10.269, 7.643], [0.619, 5.64, 5.703], [4.732, 7.704, 9.559], [3.835, 1.949, 5.077], [0.667, 4.243, 6.533], [4.625, 6.351, 7.422], [8.202, 0.136, 6.049], [4.425, 3.103, 7.318], [7.179, 9.641, 5.237], [0.771, 4.534, 8.131], [8.822, 2.155, 8.277], [4.677, 1.736, 8.157], [6.346, 4.254, 12.656], [8.435, 2.931, 6.911], [1.433, 9.069, 10.251], [4.757, 5.723, 11.304], [3.772, 6.736, 10.479], [2.37, 4.688, 15.087], [1.352, 7.004, 6.163], [7.817, 1.752, 5.926], [5.42, 7.312, 5.075], [9.778, 3.491, 6.211], [9.683, 8.948, 9.604], [3.579, 0.453, 5.72], [3.194, 5.214, 16.378], [2.006, 3.444, 6.1], [3.72, 1.71, 11.107], [9.753, 10.49, 5.568], [1.272, 7.04, 7.796], [3.089, 7.514, 11.71], [5.799, 8.831, 5.642], [4.254, 0.391, 11.78], [2.869, 7.014, 5.614], [2.745, 5.569, 13.777], [7.788, 0.97, 8.692], [6.238, 1.427, 8.481], [0.658, 9.84, 6.065], [8.587, 4.725, 9.85], [2.009, 0.063, 5.51], [0.348, 6.474, 10.112], [0.725, 9.852, 7.674], [8.275, 2.731, 11.585], [0.181, 3.36, 10.777], [3.978, 0.544, 7.298], [3.627, 3.347, 5.922], [0.122, 8.018, 10.569], [1.354, 8.277, 14.451], [5.976, 8.555, 7.235], [4.214, 4.76, 5.324], [7.401, 4.099, 7.434], [4.29, 3.134, 11.591], [8.063, 0.557, 10.202], [3.802, 1.77, 9.497], [9.214, 4.001, 11.181], [1.296, 5.878, 8.915], [0.627, 1.821, 10.939], [6.096, 4.057, 9.848], [0.451, 9.95, 9.214], [10.282, 8.035, 12.118], [4.566, 9.791, 5.159], [4.319, 6.324, 5.819], [0.552, 1.015, 9.531], [2.765, 5.8, 9.591], [7.188, 4.864, 21.998], [9.775, 3.111, 23.096], [4.525, 10.113, 23.089], [4.87, 9.368, 15.68], [9.777, 10.111, 23.094], [8.628, 1.364, 23.522], [5.779, 6.612, 21.513], [3.057, 6.613, 21.708], [1.941, 4.864, 22.0], [5.668, 6.942, 19.489], [7.029, 8.304, 19.877], [0.911, 3.093, 19.191], [9.774, 6.61, 23.095], [5.819, 4.867, 23.472], [10.038, 5.217, 18.6], [1.814, 4.876, 19.837], [0.568, 8.366, 23.462], [3.028, 9.697, 16.955], [5.968, 9.486, 17.5], [1.941, 8.364, 21.992], [1.304, 2.634, 17.316], [8.627, 4.864, 23.524], [4.246, 8.835, 13.872], [0.568, 4.859, 23.47], [1.812, 1.371, 19.857], [4.174, 2.702, 17.155], [2.847, 9.914, 18.984], [2.792, 1.732, 16.126], [6.882, 2.876, 17.619], [7.19, 8.359, 21.994], [9.355, 6.677, 14.655], [3.054, 3.116, 21.712], [6.886, 1.41, 19.96], [2.64, 3.126, 14.774], [9.748, 8.062, 19.646], [0.53, 3.106, 21.514], [8.263, 4.064, 18.429], [8.309, 6.61, 21.702], [6.854, 9.263, 15.229], [5.775, 3.122, 21.513], [7.191, 1.364, 21.994], [3.054, 10.115, 21.701], [9.953, 9.926, 19.592], [5.817, 1.365, 23.461], [6.138, 10.171, 19.385], [7.877, 8.944, 16.937], [8.628, 8.357, 23.522], [9.524, 2.54, 18.791], [8.304, 3.116, 21.707], [3.378, 8.368, 23.519], [0.766, 7.354, 17.345], [4.525, 3.115, 23.098], [1.892, 8.347, 19.909], [1.939, 1.364, 21.994], [10.124, 0.981, 11.909], [3.378, 1.362, 23.52], [7.969, 2.566, 14.899], [0.527, 10.115, 21.508], [5.819, 8.364, 23.465], [1.02, 9.219, 16.142], [9.858, 6.072, 16.503], [3.377, 4.867, 23.529], [4.526, 6.614, 23.098], [0.714, 6.72, 19.337], [5.777, 10.11, 21.506], [5.142, 5.665, 18.021], [8.332, 10.244, 18.467], [6.999, 4.943, 19.8], [0.534, 6.609, 21.515], [0.781, 10.097, 18.177], [0.568, 1.359, 23.468], [8.301, 10.111, 21.712], [4.688, 6.748, 13.489], [9.62, 1.79, 16.22], [8.77, 4.405, 16.5], [2.542, 9.64, 12.61], [8.243, 8.616, 13.496], [4.775, 7.236, 15.859], [5.159, 2.974, 19.179], [7.787, 4.955, 14.087], [4.434, 8.468, 19.4], [9.434, 4.97, 12.455], [0.79, 5.029, 15.309], [5.927, 2.593, 15.643], [9.499, 9.625, 15.928], [1.196, 0.598, 15.375], [8.187, 7.056, 17.202], [6.834, 6.873, 13.404], [0.656, 6.374, 13.389], [4.5, 0.832, 15.305], [2.105, 1.664, 11.548], [4.391, 0.67, 19.174]]}, "notes_on_the_results": {"known_limit": "Where our DFT code holds a lanthanide's 4f shell in the core, it uses pslibrary's PAW files with an added f projector. That projector was set by agreement with VASP, so a repeat in VASP isn't wholly independent. "}, "run_times": ["melt and quench of 2 cells with the learned potential PET-MAD, 64 runs (164 atoms): 3,172 to 6,674 s each on 4 vCPUs (AMD EPYC, Intel Xeon).", "r²SCAN relaxation in our DFT code, 128 runs (164 atoms): 151 to 1,107 s each on 16 vCPUs (AMD EPYC, Intel Xeon).", "HSE06 single point in our DFT code, 4 runs (164 atoms): 592 to 872 s each on 16 vCPUs (AMD EPYC, Intel Xeon)."]}